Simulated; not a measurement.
{"formula": "Si2SeS3", "space_group": "Cm", "property": "point defect", "of": {"defect": "F on Se's site"}, "method": {"name": "DD-RSH-CAM supercell at one k-point, with the atoms held where r²SCAN+rVV10 left them after a search in PBEsol, and corrected for its size", "program": "VASP 6.6.1, with our DFT code for the band gap and the permittivities, and pydefect 0.10.1 for the correction", "known_error": "Seventeen donors' levels were 0.19 eV from measured ones on average, but the six deeper than 0.1 eV were 0.4 off and the worst 1.7."}, "notes": ["Charges from +1 to −1 were calculated, in a supercell of 48 atoms whose images lie 11.2 Å apart. There, at one mean-value k-point, away from Γ, VASP relaxed ten defect structures with PBEsol, and then, with r²SCAN+rVV10, the best at each charge that the defect held. A relaxation stops, often at its first step in the second functional, once it is predicted to gain under 4 meV more in the first or 8 meV in the second, and that gain is counted. One that runs out of steps may have up to 50 meV left. The size correction (after Kumagai and Oba) uses a static permittivity of 3.7 to 8.0 by axis.", "Only the nearest neighbours are listed, so longer bonds may be left out.", "The remaining notes are on the crystal's structure and ground state.", "The gap in r²SCAN+rVV10 is typically 20 to 30% too narrow, by our tests."], "caution": "Some of these results are doubtful; see the notes after them.", "structure": {"cell": {"a": 11.173, "b": 5.597, "c": 5.618, "beta": 119.97}, "sites": [["Si", "4b", 0, 0.2472, 0], ["Se", "2a", 0.3722, 0, 0.6461], ["S", "2a", 0.1181, 0, 0.9115], ["S", "2a", 0.6164, 0, 0.3186], ["S", "2a", 0.8865, 0, 0.1012]], "relaxed_in": "r²SCAN+rVV10", "starting_structure": "a calculated one from the Open Quantum Materials Database"}, "values": {"host_band_gap_eV": 4.46, "stable_charges": [1, 0, -1], "transition_levels": [{"charges": "+1/0", "above_valence_band_eV": 1.84, "below_conduction_band_eV": 2.62}, {"charges": "0/-1", "above_valence_band_eV": 3.06, "below_conduction_band_eV": 1.4}]}, "ground_state": {"method": "r²SCAN+rVV10", "program": "our DFT code", "energy_above_hull_meV_per_atom": 13, "magnetic_order": "none"}, "notes_on_the_results": {"notes": ["VASP then ran DD-RSH-CAM on three of the defect's structures and on the perfect cell, with the atoms held. Those are the states that were stable in r²SCAN or might become so, and the hybrid hasn't tested any other charge. The valence-band top is the perfect cell's highest level, moved by r²SCAN's step from its k-point to the true top, and the gap of 4.5 eV is DD-RSH-CAM's by our DFT code. DD-RSH-CAM's share of exact exchange falls from 100% at short range to 24% at long range, which is the inverse of the crystal's electronic permittivity, and is half way between at 0.4 Å.", "As the Fermi level rises through the gap, the defect's charge goes from +1 to 0, then −1. (+1/0) lies 1.84 eV above the valence-band top and 2.62 eV below the conduction-band bottom. (0/−1) lies 3.06 eV above the valence-band top and 1.40 eV below the conduction-band bottom.", "Counting from the valence-band top, the study from r²SCAN+rVV10's energies, in HSE06's gap of 3.5 eV, has (+1/0) at 1.29 eV; (0/−1) at 2.41 eV. That puts (+1/0) 2.20 eV and (0/−1) 1.08 eV below HSE06's conduction-band bottom.", "At a charge of +1, it has 2 Si at 1.84 to 1.87 Å, where Se had 2 Si at 2.27 Å, and lies 0.9 Å off the site. At a charge of 0, with one unpaired electron and 54% of the atoms' spin on one Si, it has 1 Si at 1.62 Å, where Se had 2 Si at 2.27 Å (of which 1 Si is now 2.77 Å away), and lies 0.8 Å off the site. At a charge of −1, it has 1 Si at 1.62 Å, where Se had 2 Si at 2.27 Å (of which 1 Si is now 2.93 Å away), and lies 1.2 Å off the site, and one Si atom has moved 0.9 Å off its site.", "At a charge of 0, DD-RSH-CAM leaves a force of 1.5 eV/Å, net of any in the perfect cell, on an atom, so that state might gain up to some tenths of an eV by relaxing."]}, "run_times": {"this_property": ["Our DFT code, r²SCAN DFPT permittivity and Born charges with their ground state (6 atoms, 4×4×4 k-mesh, further k-points of its own for the field's response): 12 s on 16 vCPUs (AMD EPYC).", "Our DFT code, RPA@r²SCAN dielectric matrix at one q-point with its ground state (6 atoms, 4 k-points, 635 empty bands, 150 eV screening cutoff): 9 s on 16 vCPUs (AMD EPYC).", "Our DFT code, DD-RSH-CAM single point (6 atoms, 4×4×4 k-mesh): 35 s on 16 vCPUs (AMD EPYC).", "Our DFT code, DD-RSH-CAM's screened stand-in single point with band energies (6 atoms, 4×4×4 k-mesh, bands at 2 k-points): 52 s on 16 vCPUs (AMD EPYC).", "Our DFT code, r²SCAN single point, 2 runs (6 atoms): 8 s (4×4×4 k-mesh) and 14 s (245 k-points) on 4 vCPUs (AMD EPYC).", "Our DFT code, r²SCAN single point with band energies, 4 runs (6 atoms): from 8 s (4×4×4 k-mesh, bands at 10 k-points) to 18 s (4×4×4 k-mesh, bands at 132 k-points) on 4 vCPUs (AMD EPYC), summing to 46 s.", "Our DFT code, HSE06 single point with band energies (6 atoms, 4×4×4 k-mesh, bands at 2 k-points): 34 s on 16 vCPUs (AMD EPYC).", "Our DFT code, r²SCAN DFPT Γ-point phonons, permittivity and Born charges with their ground state (6 atoms, 4×4×4 k-mesh, further k-points of its own for the field's response): 16 s on 16 vCPUs (AMD EPYC).", "pydefect, finite-size charge corrections, 11 runs: 2 to 3 s each on 4 vCPUs, summing to 26 s.", "Its runs, timed or not, include those on the perfect crystal, and the semilocal search for the defect's structures."]}}